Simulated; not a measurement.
{"formula": "TlInP2Se6", "space_group": "P-1", "property": "relaxed structure and ground state", "method": {"name": "MS2", "program": "VASP 6.6.1", "in_general": "The crystal is relaxed with density functional theory in VASP, a plane-wave PAW code, using MS2, a meta-GGA functional, with spin. DFT starts from a learned potential's guess (PET-MAD or PET-OMat) where that lies near the starting structure, and from the starting structure too where the guess goes far. A few collinear magnetic orders are tried wherever a moment survives, and the relaxation keeps the starting symmetry unless such an order lowers it. All this is at 0 K, for perfectly ordered crystals, without zero-point energy, spin–orbit coupling, a Hubbard U or long-range dispersion forces. VASP gives the energies, forces and stresses, and our own optimiser moves the atoms and the cell, with the stress corrected for the finite cutoff. In our tests, runs on one structure settled in states up to 0.17 eV per atom apart, and volumes were up to 8% too small.", "caveats": ["Spin–orbit coupling, which is left out, may narrow this gap. In our tests on 202 insulators with thallium, pooled over methods from PBE and r²SCAN to hybrids and G₀W₀, it took 0.15 eV off the gap in the median, and up to 1.0."]}, "structure": {"cell": {"a": 6.513, "b": 7.892, "c": 12.184, "alpha": 101.97, "beta": 93.58, "gamma": 111.13}, "sites": [["Tl", "2i", 0.1705, 0.3078, 0.0368], ["In", "2i", 0.2913, 0.0685, 0.5925], ["P", "2i", 0.0858, 0.6754, 0.2923], ["P", "2i", 0.2009, 0.9492, 0.2462], ["Se", "2i", 0.0378, 0.2691, 0.5417], ["Se", "2i", 0.0926, 0.978, 0.7725], ["Se", "2i", 0.1742, 0.5302, 0.8371], ["Se", "2i", 0.3305, 0.921, 0.0888], ["Se", "2i", 0.3758, 0.5986, 0.3094], ["Se", "2i", 0.4601, 0.1483, 0.3911]], "relaxed_in": "MS2", "starting_structure": "a measured one from the Crystallography Open Database", "before_relaxation": {"space_group": "P-1", "cell": {"a": 6.431, "b": 7.5, "c": 12.124, "alpha": 100.55, "beta": 93.74, "gamma": 113.45}, "sites": [["Tl", "2i", 0.1888, 0.3281, 0.0387], ["In", "2i", 0.2938, 0.0696, 0.5937], ["P", "2i", 0.066, 0.6531, 0.2967], ["P", "2i", 0.1999, 0.946, 0.2467], ["Se", "2i", 0.0563, 0.285, 0.5373], ["Se", "2i", 0.0946, 0.9807, 0.7765], ["Se", "2i", 0.2043, 0.5604, 0.8306], ["Se", "2i", 0.329, 0.9095, 0.0897], ["Se", "2i", 0.3573, 0.5744, 0.3171], ["Se", "2i", 0.4689, 0.1586, 0.39]]}}, "values": {"volume_Å3_per_atom": 28.24, "density_g_per_cm3": 5.03, "formation_energy_eV_per_atom": -0.293, "band_gap_eV": 1.87, "least_direct_gap_eV": 1.94, "magnetic_order": "none"}, "measured": ["Measured at 175 K: a = 6.431 Å, b = 7.500 Å, c = 12.124 Å, α = 100.55°, β = 93.74° and γ = 113.45° (McGuire et al., Chemistry of Materials, 2005; COD 4000513). The relaxed volume is 8.4% larger. In the measured cell, the relaxed fractional coordinates put every atom within 0.27 Å of its measured place."], "notes_on_the_results": {"notes": ["Relaxed TlInP₂Se₆: space group P-1, 20 atoms in the primitive cell, 28.24 Å³ per atom, 5.03 g/cm³", "Neighbours: Tl has 7 Se at 3.20 to 3.72 Å [1 more Se at 4.08 Å]. In has 6 Se at 2.70 to 2.85 Å [InSe₆ octahedron, angles 82 to 102°]. P1 and P2 have 3 Se at 2.15 to 2.24 Å and 1 P at 2.22 Å. Se1 and Se6 have 1 P at 2.24 Å and 2 In at 2.77 to 2.85 Å. Se2 has 1 P at 2.20 Å, 1 In at 2.71 Å (P–Se–In 103°) and 2 Tl at 3.57 and 3.65 Å. Se3 has 1 P at 2.15 Å and 2 Tl at 3.27 and 3.28 Å. Se4 has 1 P at 2.15 Å and 2 Tl at 3.20 and 3.72 Å. Se5 has 1 P at 2.19 Å, 1 In at 2.70 Å (P–Se–In 103°) and 1 Tl at 3.49 Å. The shortest Tl–P distance is 3.79 Å and In–In 3.94 Å.", "DFT ends in this structure both from the starting structure and from a learned potential's guess.", "Formation energy: −0.293 eV per atom, from hcp Tl (space group P6_3/mmc), tetragonal In (space group I4/mmm), black P (space group Cmce; measured enthalpies usually start from red P or else from white P, which lies higher) and trigonal Se (space group P3_121).", "Magnetism: no moments survive from a start with parallel spins.", "Band gap (MS2): 1.87 eV, indirect, from a point near k = (0.4, −0.34, 0.52) to a point near k = (0, 0.07, −0.33). The least direct gap is 1.94 eV, at a point near k = (0.01, −0.05, 0.41). Spin–orbit coupling, which is left out, may narrow this gap. In our tests on 202 insulators with thallium, pooled over methods from PBE and r²SCAN to hybrids and G₀W₀, it took 0.15 eV off the gap in the median, and up to 1.0. Here k is in the reciprocal axes of the conventional cell."]}, "run_times": {"this_calculation": ["VASP, MS2 single point, 2 runs (20 atoms, 12 k-points, spin-polarised, light settings): 4.7 to 8.0 min each on 16 vCPUs (Intel Xeon).", "The learned potential PET-OMat, finite-difference Hessian to precondition DFT's relaxation, 4 runs (20 atoms): 13 to 19 s each on 4 vCPUs, summing to 63 s.", "VASP, MS2 relaxation, 4 runs (20 atoms): from 3.5 min (6 k-points, 3 steps) to 20 min (40 k-points, 3 steps) on 16 vCPUs (AMD EPYC), summing to 44 min.", "VASP, MS2 single point with band energies (20 atoms, 18 k-points, bands at 247 k-points): 88 min on 16 vCPUs (Intel Xeon).", "Together these used 39 vCPU-hours."]}}